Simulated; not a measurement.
{"formula": "CaMgTe2", "space_group": "Pmmn", "property": "relaxed structure and formation energy", "method": {"name": "r²SCAN+rVV10", "program": "dft"}, "notes": ["A learned potential took the relaxation's first steps, and DFT finished it. No distortion of lower symmetry was looked for, except any that an order of spins or orbitals brings, so the crystal may be unstable against one.", "The values with spin–orbit coupling rest on a further run, with no atom moved. All the others leave it out.", "The hull is built from a list of measured and predicted phases of these elements, in the same method. Most of those were relaxed by a learned potential and then loosely by DFT, which in a few left the potential's cell as it was.", "A label such as Te1 counts that element's sites, in the structure's order.", "The formation energy is relative to fcc Ca, hcp Mg and trigonal Te.", "Our list of phases has no other structure of this formula, so none was compared.", "The gap in r²SCAN+rVV10 is typically 20 to 30% too narrow, by our tests.", "With spin–orbit coupling a gap in r²SCAN+rVV10 is usually too narrow, so it needn't be nearer the real one than the gap without."], "structure": {"origin_choice": 2, "cell": {"a": 4.315, "b": 6.201, "c": 8.675}, "sites": [["Ca", "2a", 0.25, 0.25, 0.1286], ["Mg", "2a", 0.25, 0.25, 0.6213], ["Te", "2b", 0.25, 0.75, 0.1397], ["Te", "2b", 0.25, 0.75, 0.6089]], "relaxed_in": "r²SCAN+rVV10", "before_relaxation": {"source": "a calculated one from the Alexandria database", "space_group": "Pmmn", "origin_choice": 2, "cell": {"a": 4.354, "b": 6.248, "c": 8.743}, "sites": [["Ca", "2a", 0.25, 0.25, 0.1288], ["Mg", "2a", 0.25, 0.25, 0.6214], ["Te", "2b", 0.25, 0.75, 0.1399], ["Te", "2b", 0.25, 0.75, 0.6083]]}}, "values": {"formation_energy_eV_per_atom": -1.439, "energy_above_hull_meV_per_atom": 38, "cohesive_energy_eV_per_atom": 3.7, "band_gap_eV": 2.07, "gap_is_direct": false, "least_direct_gap_eV": 2.15, "density_g_per_cm3": 4.57, "volume_Å3_per_atom": 29.02, "magnetic_order": "none", "formation_energy_with_spin_orbit_eV_per_atom": -1.43, "band_gap_with_spin_orbit_eV": 1.83, "least_direct_gap_with_spin_orbit_eV": 1.9, "dimensions_of_bonding": 3, "is_polar": false, "nearest_neighbours_Å": {"Mg–Te": 2.94, "Ca–Te": 3.1}, "neighbours": {"Ca": "6 Te (2 at 3.10, 2 at 3.14 and 2 at 3.17 Å) [CaTe₆ octahedron, angles 86 to 94°]", "Mg": "6 Te (2 at 2.94, 2 at 2.99 and 2 at 3.10 Å) [MgTe₆ octahedron, angles 87 to 94°]", "Te1": "2 Mg at 2.99 Å and 4 Ca (2 at 3.10 and 2 at 3.17 Å)", "Te2": "4 Mg (2 at 2.94 and 2 at 3.10 Å) and 2 Ca at 3.14 Å"}, "lowest_mixture_of_other_formulas": [{"formula": "CaTe", "space_group": "Fm-3m", "share_of_atoms": 0.5, "formation_energy_eV_per_atom": -1.927, "structure_is_from": "the Materials Project"}, {"formula": "MgTe", "space_group": "P6_3mc", "share_of_atoms": 0.5, "formation_energy_eV_per_atom": -1.029, "structure_is_from": "the Materials Project"}], "energy_above_that_mixture_meV_per_atom": 38}, "notes_on_the_results": {"notes": ["Through its 6 Te, Ca shares edges with 6 Ca and 6 Mg, and corners with 2 Ca (Ca–Te–Ca 176°) and 4 Mg. Through its 6 Te, Mg shares edges with 6 Ca and 6 Mg, and corners with 4 Ca and 2 Mg (Mg–Te–Mg 176°).", "No moments survive from a start with parallel spins.", "The band gap is indirect, from Γ to the zone-boundary point k = (0.5, 0, 0). The least direct gap lies at Γ. Here k is in the reciprocal axes of the conventional cell."], "on_the_method": {"known_error": "On compounds with a large volume per atom in our tests, it missed measured formation enthalpies by 0.06 eV per atom and volumes by 1.7% on average. Its competing phases and elements may have used any of our builds. Put on one zero, their energies agreed within 0.13 meV per atom in nine of ten, but about one magnetic run in fifty ended in another state."}}, "run_times": {"relaxation_and_ground_state": ["The learned potential PET-MAD, first guess at the structure, which DFT may not use (8 atoms): 15 s on 4 vCPUs (AMD EPYC).", "r²SCAN+rVV10 single point, 3 runs (8 atoms): from 6 s (36 k-points) to 14 s (54 k-points, spin-polarised) on 4 vCPUs (AMD EPYC), summing to 31 s.", "r²SCAN+rVV10 relaxation (8 atoms, 54 k-points, 5 steps): 16 s on 4 vCPUs (AMD EPYC).", "r²SCAN+rVV10 single point with band energies (8 atoms, 54 k-points, bands at 84 k-points): 7 s on 16 vCPUs (AMD EPYC).", "r²SCAN+rVV10 single point with band energies (8 atoms, 54 k-points, bands at 8 k-points): 8 s on 4 vCPUs (AMD EPYC).", "r²SCAN+rVV10+SOC single point with band energies, 2 runs (8 atoms, 36 k-points): 7 s (bands at 13 k-points) and 12 s (with a search for the band edges over many further k-points) on 16 vCPUs (AMD EPYC).", "Together these used 12 vCPU-minutes."]}}